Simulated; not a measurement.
{"formula": "GaF3", "space_group": "R-3c", "property": "surface energy and band edges", "of": {"face": "(1 1 -2 0)", "termination": "2 F, with F at 0.35 Å beneath it as cut"}, "method": {"name": "r²SCAN on a slab, with HSE06 for the band edges that are marked so", "program": "dft", "known_error": "In our tests on ten faces, ionisation energies were on average 0.4 eV off in HSE06 and 0.8 in r²SCAN, and up to 1.1 and 1.7 too low (MgO), and seven faces' affinities 0.3 and 0.4 eV off on average, and up to 0.9 and 1.2; the surface energy is untested."}, "notes": ["The band edges are the crystal's own, and leave out the face's states in the gap.", "The cut breaks 10.7 Ga–F (1.89 Å) bonds per nm², for the two new faces together.", "The slab is bare and stoichiometric. A learned potential (PET-OMat) chose its cut and starting positions, from which r²SCAN relaxed it, with its middle held. A reconstruction may have been missed.", "The remaining notes are on the crystal's structure and ground state.", "The gap of a halide in r²SCAN is typically 25 to 35% too narrow, by our tests."], "caution": "Some of these results are doubtful; see the notes after them.", "values": {"surface_energy_J_per_m2": 0.86, "ionisation_energy_eV": 12.35, "electron_affinity_eV": 6.13, "ionisation_energy_hse06_eV": 13.58, "electron_affinity_hse06_eV": 5.83, "gap_at_face_eV": 4.36, "filled_surface_states_above_valence_top_eV": 1.86, "tensile_surface_stress_averaged_over_directions_N_per_m": -0.1, "outer_atoms_move_out_from_slab_middle_A": {"F": 0.37}}, "structure": {"cell": {"a": 4.936, "c": 13.1}, "sites": [["Ga", "6b", 0, 0, 0], ["F", "18e", 0.3805, 0, 0.25]], "relaxed_in": "r²SCAN", "starting_structure": "a measured one from the Crystallography Open Database", "slab": {"atoms": 64, "thickness_A": 19.7, "surface_cell": {"a": 5.21, "b": 7.18, "gamma": 85.7}}}, "ground_state": {"method": "r²SCAN", "program": "dft", "energy_above_hull_meV_per_atom": 0, "magnetic_order": "none"}, "notes_on_the_results": {"notes": ["The gap is wider than any in our tests, so the band edges may be off by more than in those.", "Another cut of this face gives 0.86 J/m²."]}, "run_times": {"this_property": ["The learned potential PET-OMat, first guess at the structure, which DFT may not use (8 atoms): 9 s on 4 vCPUs (Intel Xeon).", "The learned potential PET-OMat, screening and relaxations of candidate slabs, 3 runs (at most 128 atoms): from 60 s (1 face) to 10 min (13 faces) on 16 vCPUs, summing to 12 min.", "r²SCAN relaxation in a fixed cell, 8 runs (cell with vacuum): from 10 s (24 atoms, 16 k-points, 5 steps) to 69 s (64 atoms, 12 k-points, 7 steps) on 16 vCPUs (AMD EPYC), summing to 4.1 min.", "r²SCAN single point, 9 runs: from 4 s (8 atoms, 150 k-points) to 20 s (40 atoms, 12 k-points, cell with vacuum) on 4 vCPUs (AMD EPYC), summing to 86 s.", "r²SCAN single point, 6 runs (cell with vacuum): from 8 s (24 atoms, 20 k-points) to 26 s (64 atoms, 12 k-points) on 16 vCPUs (AMD EPYC), summing to 99 s.", "r²SCAN single point with band energies, 4 runs (cell with vacuum): from 26 s (48 atoms, 15 k-points, bands at 22 k-points) to 60 s (64 atoms, 12 k-points, bands at 29 k-points) on 16 vCPUs (AMD EPYC), summing to 2.6 min.", "r²SCAN single point with band energies, 2 runs (8 atoms, bands at 1 k-point): 4 s (4×4×4 k-mesh) and 4 s (108 k-points) on 4 vCPUs (AMD EPYC).", "HSE06 single point with band energies (8 atoms, 4×4×4 k-mesh, bands at 2 k-points): 12 s on 16 vCPUs (AMD EPYC).", "HSE06 single point, 4 runs (cell with vacuum): from 2.2 min (24 atoms, 9 k-points) to 3.6 min (40 atoms, 6 k-points) on 16 vCPUs (AMD EPYC), summing to 12 min.", "Together these used 8.9 vCPU-hours.", "These runs were for 4 cuts of its faces together."]}}